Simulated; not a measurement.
{"formula": "SrYB12", "space_group": "P4/mmm", "property": "plasma frequency and Fermi velocity", "method": {"name": "r²SCAN", "program": "The DFT code and BoltzTraP2 26.3.1", "known_error": "In our tests on 28 metals, its plasma frequencies missed the measured ones by 13% in the median and were mostly too high, most of all in the magnets Fe and FeSn, at 1.7 and 2.6 times the measured."}, "notes": ["BoltzTraP2 interpolated the bands from 147 irreducible k-points. The sums over the Fermi surface are at 300 K, without spin–orbit coupling. The plasma frequency is Drude's, unscreened. All electrons are taken to have one mean free path λ, which isn't calculated. Correlations that make electrons heavier are left out."], "structure": {"cell": {"a": 4.132, "c": 8.275}, "sites": [["Sr", "1a", 0, 0, 0], ["Y", "1b", 0, 0, 0.5], ["B", "2h", 0.5, 0.5, 0.1023], ["B", "2h", 0.5, 0.5, 0.4013], ["B", "8t", 0.2007, 0.5, 0.2533]], "relaxed_in": "r²SCAN", "starting_structure": "a calculated one, made by putting other elements into a structure from the Materials Project or the Crystallography Open Database and relaxing it with the learned potential PET-OMat"}, "values": {"plasma_frequency_eV": 3.88, "rms_fermi_velocity_1e5_m_per_s": 8.88, "resistivity_times_mean_free_path_1e-16_ohm_m2": 29.6, "lowest_plasma_frequency_eV": 3.26, "highest_plasma_frequency_eV": 4.16, "resistivity_times_mean_free_path_along_best_axis_1e-16_ohm_m2": 25.8, "resistivity_times_mean_free_path_along_worst_axis_1e-16_ohm_m2": 41.8}, "ground_state": {"method": "r²SCAN", "program": "dft", "energy_above_hull_meV_per_atom": 0, "magnetic_order": "none"}, "notes_on_the_results": {"notes": ["The plasma frequency is 4.16 eV in the ab plane and 3.26 along c, with a root mean square of 3.88. On their own k-mesh, these sums have 0.074 states per eV and atom at the Fermi level.", "The resistivity times λ is 25.8 × 10⁻¹⁶ Ω m² in the ab plane and 41.8 along c, with a harmonic mean of 29.6."]}, "run_times": {"this_property": ["r²SCAN single point with band energies (14 atoms, 294 k-points, bands at 65 k-points): 11 s on 4 vCPUs (AMD EPYC).", "r²SCAN single point with band energies, 2 runs (14 atoms, 294 k-points): 6 s (bands at 147 k-points) and 7 s (bands at 320 k-points) on 16 vCPUs (AMD EPYC).", "BoltzTraP2, band interpolation and Boltzmann transport, 2 runs (14 atoms, 2 bands): 8 s (65 irreducible k-points) and 8 s (147 irreducible k-points) on 4 vCPUs (Intel Xeon).", "Together these used 5.3 vCPU-minutes."]}}